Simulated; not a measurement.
{"formula": "HfTi2Zn3", "space_group": "P-3m1", "property": "Bader charges", "method": {"name": "r²SCAN, with Bader's analysis of the density", "program": "our DFT code", "known_error": "In our tests on over 100 crystals, our DFT code's and VASP's mean charges of an element differed by 0.01 e in the median, and by about 0.3 e at most, in perchlorates, where our DFT code's match a calculation with all the electrons."}, "notes": ["A Bader charge is not an oxidation state: in a salt it's usually smaller, and in an alloy it also counts how the atoms share the space.", "Our own script averages the atoms' charges, and gives any maximum of the density on a bond between two like atoms of a non-metal or metalloid to those atoms.", "Electrons between the atoms, as in an electride, count as an atom's unless the density has a maximum there.", "The values leave out spin–orbit coupling."], "structure": {"cell": {"a": 4.492, "c": 5.517}, "sites": [["Hf", "1a", 0, 0, 0], ["Ti", "2d", "1/3", "2/3", 0.3381], ["Zn", "1b", 0, 0, 0.5], ["Zn", "2d", "1/3", "2/3", 0.827]], "relaxed_in": "r²SCAN", "starting_structure": "a calculated one from the Alexandria database"}, "values": {"mean_charges_e": {"Hf": 1.09, "Ti": 1.07, "Zn": -1.08}, "mean_basin_volumes_Å3": {"Hf": 16.1, "Ti": 12.4, "Zn": 18.5}}, "ground_state": {"method": "r²SCAN", "program": "our DFT code", "energy_above_hull_meV_per_atom": 37, "magnetic_order": "none"}, "run_times": {"this_property": ["Our DFT code, r²SCAN single point with Bader charges (6 atoms, 972 k-points): 24 s on 4 vCPUs (Intel Xeon)."]}}